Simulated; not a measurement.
{"series": "The size of Mn on a site of Ta in metals", "what_changes": "the host", "about": "These values are gathered from the members' own records, and the series may have further members that aren't given here. A pair of members is compared in the methods that have both. The methods disagree on it if two put it in opposite orders, each by more than any stated margin, and it's otherwise too close to tell if one is within that margin. Signs are counted likewise. A percentage is null where the mean size is within the margin. Agreement between methods doesn't show that they're right.", "quantities": [{"quantity": "the relaxation volume, in Å³", "methods_and_checks": ["Plane-wave PAW DFT, from supercells' stresses, with each method on its own lattice. On about 4×4×4 k-points the main method (PBEsol, or RPBE in Fe, Co and Ni) missed 63 measured volumes of solutes and vacancies in elemental metals by just over 25% of their mean size on average, with every clear sign right, which narrowly fails a mark that was set beforehand. It was worst in iron and for both vacancies that were checked, whose contractions came out about twice the measured ones. No compound was checked. The series' departures from straight lines depend on the k-mesh, and are unsure."], "members": [{"member": "WC-type TaN", "PBEsol": -2.9, "r²SCAN": -2.0, "RPBE": -2.4}, {"member": "rock-salt TaC", "PBEsol": -3.4, "r²SCAN": -1.0, "RPBE": -2.1}], "agreement": {"margin": 0.7, "all methods": {"on_each_member's_sign": {"agree": 2, "disagree": 0}, "on_each_pair's_order": {"agree": 0, "disagree": 0, "too_close_to_tell": 1}}, "r²SCAN against PBEsol": {"on_each_member's_sign": {"agree": 2, "disagree": 0}, "on_each_pair's_order": {"agree": 0, "disagree": 0, "too_close_to_tell": 1}, "mean_difference": 1.65, "mean_absolute_difference_as_percent_of_the_mean_size": 52.4, "mean_absolute_difference_in_changes_between_members_as_percent_of_their_mean_size": null}, "RPBE against PBEsol": {"on_each_member's_sign": {"agree": 2, "disagree": 0}, "on_each_pair's_order": {"agree": 0, "disagree": 0, "too_close_to_tell": 1}, "mean_difference": 0.9, "mean_absolute_difference_as_percent_of_the_mean_size": 28.6, "mean_absolute_difference_in_changes_between_members_as_percent_of_their_mean_size": null}}}]}